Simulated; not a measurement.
{"material": "HfO2 with Zr on 25% of the cation sites, with the dopants filling adjacent cation planes in turn, normal to the polar phase's c axis, stress-free", "wanted": "its permittivity, stiffness and piezoelectric constants", "series": ["HfO2 with 8 Zr on cation sites, in a cell of 32 formula units, stress-free: the dopants' arrangement changes", "HfO2 with n Zr on cation sites, in a cell of 32 formula units, with the dopants filling adjacent cation planes in turn, normal to the polar phase's c axis, stress-free: the number n changes"], "method": "Plane-wave PAW DFT in our DFT code, at 0 K, in a neutral periodic cell of 32 formula units, Hf24Zr8O64, with a smooth cutoff centred at 570 eV (510 in HSE06). Structures were searched with the learned potential PET-MAD, and relaxed on the forces of r²SCAN+rVV10. The search for the tetragonal phase leans against forms in which Hf and Zr lose their eighth bond, so such a form can lie lower. The cell's edges are relaxed and its angles held, but for the monoclinic one. Values in r²SCAN, PBEsol, LDA and HSE06 are each relaxed again in that functional, on its own lattice. Gaps are between the last filled and the first empty level on four k-points that include Γ, after a search for lower electronic states. Optical permittivities and Born charges are by perturbation theory, on k-points that our DFT code refines. The ions' harmonic response, the stiffness and the Berry phases are by finite differences on the k-point (¼, ¼, ¼), and in HSE06 on those four points.", "definitions": "Permittivities are relative and at fixed strain, stiffnesses are at fixed field, and piezoelectric constants are the proper ones. All are those of one domain, with no part from moving walls, hopping defects or a change of phase. Axes 1, 2 and 3 are x, y and z, which lie along or near each cell's a, b and c. In the polar phase a is the long axis, and c points along the polarisation as counted from the fluorite structure. The tetragonal phase has a cell like the fluorite's, and its fourfold axis is that of its largest shift, which is usually a. d33f is along c, with the plane across it clamped. A mean is a third of the trace. The effective polar frequency is that at which one vibration with all the Born charges' strength would give the ions' part of the permittivity. The shifts are means along axis 3, for a field or a strain along it, and linearity is tested only there. Coordinations are Hoppe's effective ones.", "known_errors": ["Mean errors of r²SCAN+rVV10 against measurements at room temperature, with marks that were set beforehand: monoclinic and polar fluorites' static permittivity, 17% on 4 values (mark 25%); bulk yttria-stabilised zirconia's static permittivity, 21% on 4 values (mark 20%) and 44% on 1 change with doping, which misses; doped tetragonal and cubic films' static permittivity, 41% on 6 values (mark 25%), which misses; yttria-stabilised zirconia's optical permittivity, 9% on 1 value (mark 10%).", "For HfO2 and its alloys alone, the sizes were off by these amounts: static permittivity −31 to +145% (8 values).", "For ZrO2 and its alloys alone, the sizes were off by these amounts: static permittivity −11 to +27% (6 values); optical permittivity +9% (1 value).", "Laboratories differ by up to about half on these permittivities. Stiffnesses, piezoelectric constants, strained films and uncompensated vacancies weren't checked against measurements.", "Against denser k-meshes, in one or two doped cells, the semilocal permittivities, stiffnesses and e33 moved by 0.2% at most, and the shears' e by under 2%, but the one k-point splits tetragonal HfO2's two equal principal values by up to 6%.", "In 16 polar cells VASP, along our DFT code's patterns of shifts, differed on average by 2.9% in the ions' part of ε33, 3.7% in e33 and 0.6% in C33.", "In 3 doped hafnias, the standard deviation between two or three quasi-random arrangements was 0 to 2% in the monoclinic phase's mean static permittivity, 1 to 5% in the polar one's, 18 to 39% in the tetragonal one's and 7 to 43% in e33.", "In 5 doped zirconias, the standard deviation between two or three quasi-random arrangements was 0 to 1% in the monoclinic phase's mean static permittivity, 1 to 10% in the polar one's, 2 to 7% in the tetragonal one's and 3 to 32% in e33."], "doubts": ["Some of these results are doubtful; see the notes after them."], "phases": {"polar orthorhombic (Pca2₁)": {"mean_static_permittivity": {"r²SCAN+rVV10": 21.9, "r²SCAN": 22.6, "PBEsol": 23.2, "LDA": 21.9, "HSE06": 21.7}, "static_permittivity_11_22_33": {"r²SCAN+rVV10": [19.4, 23.8, 22.4], "r²SCAN": [19.9, 24.8, 23.1], "PBEsol": [20.6, 25.8, 23.3], "LDA": [19.5, 24.3, 21.9], "HSE06": [19.0, 23.6, 22.4]}, "mean_optical_permittivity": {"r²SCAN+rVV10": 4.82, "r²SCAN": 4.79, "PBEsol": 5.23, "LDA": 5.25, "HSE06": 4.49}, "e33_C_per_m2": {"r²SCAN+rVV10": -1.45, "r²SCAN": -1.32, "PBEsol": -1.38, "LDA": -1.53, "HSE06": -1.32}, "e31_C_per_m2": {"r²SCAN+rVV10": -1.58, "r²SCAN": -1.84, "PBEsol": -1.53, "LDA": -1.25, "HSE06": -1.87}, "e32_C_per_m2": {"r²SCAN+rVV10": -1.54, "r²SCAN": -1.54, "PBEsol": -1.48, "LDA": -1.43, "HSE06": -1.49}, "e15_C_per_m2": {"r²SCAN+rVV10": -0.23, "r²SCAN": -0.29, "PBEsol": -0.23, "LDA": -0.17, "HSE06": -0.31}, "e24_C_per_m2": {"r²SCAN+rVV10": 0.67, "r²SCAN": 0.66, "PBEsol": 0.71, "LDA": 0.73, "HSE06": 0.57}, "d33_pm_per_V": {"r²SCAN+rVV10": -2.2, "r²SCAN": -1.7, "PBEsol": -2.1, "LDA": -2.7, "HSE06": -1.7}, "d31_pm_per_V": {"r²SCAN+rVV10": -2.4, "r²SCAN": -3.6, "PBEsol": -2.5, "LDA": -1.2, "HSE06": -3.8}, "d32_pm_per_V": {"r²SCAN+rVV10": -2.1, "r²SCAN": -2.0, "PBEsol": -2.1, "LDA": -2.0, "HSE06": -1.7}, "d15_pm_per_V": {"r²SCAN+rVV10": -2.4, "r²SCAN": -3.2, "PBEsol": -2.6, "LDA": -1.7, "HSE06": -3.4}, "d24_pm_per_V": {"r²SCAN+rVV10": 6.9, "r²SCAN": 7.0, "PBEsol": 8.0, "LDA": 7.8, "HSE06": 5.8}, "d33f_pm_per_V": {"r²SCAN+rVV10": -3.63, "r²SCAN": -3.27, "PBEsol": -3.61, "LDA": -3.87, "HSE06": -3.21}, "C11_C22_C33_GPa": {"r²SCAN+rVV10": [405, 413, 400], "r²SCAN": [382, 411, 403], "PBEsol": [388, 395, 384], "LDA": [426, 414, 396], "HSE06": [378, 420, 411]}, "C23_C13_C12_GPa": {"r²SCAN+rVV10": [133, 118, 157], "r²SCAN": [132, 110, 146], "PBEsol": [130, 118, 153], "LDA": [139, 134, 172], "HSE06": [133, 107, 144]}, "C44_C55_C66_GPa": {"r²SCAN+rVV10": [96, 98, 139], "r²SCAN": [95, 91, 134], "PBEsol": [89, 91, 131], "LDA": [94, 100, 142], "HSE06": [97, 90, 133]}, "Hill_bulk_and_shear_moduli_GPa": {"r²SCAN+rVV10": [226, 119], "r²SCAN": [219, 116], "PBEsol": [218, 111], "LDA": [236, 118], "HSE06": [219, 117]}, "gap_eV": {"r²SCAN+rVV10": 4.59, "r²SCAN": 4.59, "PBEsol": 4.05, "LDA": 4.07, "HSE06": 5.76}, "lattice_constants_A": {"r²SCAN+rVV10": [5.24, 5.029, 5.053], "r²SCAN": [5.257, 5.04, 5.069], "PBEsol": [5.235, 5.026, 5.049], "LDA": [5.19, 4.987, 5.006], "HSE06": [5.25, 5.04, 5.067]}, "what_explains_them_in_r²SCAN+rVV10": {"volume_per_cation_site_A3": 33.3, "density_g_per_cm3": 9.41, "by_element": {"Zr": {"coordination": 6.8, "bond_A": 2.145, "bader_charge_e": 2.69, "mean_born_charge_e": 5.31, "shift_against_O_pm_per_MV_per_cm": 0.73, "shift_against_O_pm_per_percent_of_strain": -1.09}, "Hf": {"coordination": 6.8, "bond_A": 2.133, "bader_charge_e": 2.73, "mean_born_charge_e": 5.23, "shift_against_O_pm_per_MV_per_cm": 0.7, "shift_against_O_pm_per_percent_of_strain": -1.05}, "O": {"coordination": 3.4, "bond_A": 2.134, "bader_charge_e": -1.36, "mean_born_charge_e": -2.62}}, "anions'_mean_polar_shift_A": 0.287, "effective_polar_frequency_per_cm": 311, "ions'_part_of_the_permittivity_33": {"linear": 17.7, "between fields of ±1 MV/cm": 17.7}, "with_the_ions_clamped": {"e33_C_per_m2": 0.63, "C33_GPa": 447}, "ions'_part_of_e33_C_per_m2": {"linear": -2.08, "between strains of ±0.5%": -2.08}}}, "tetragonal (P4₂/nmc)": {"mean_static_permittivity": {"r²SCAN+rVV10": 69.3, "r²SCAN": 95.4, "PBEsol": 73.1, "LDA": 51.0, "HSE06": 71.0}, "static_permittivity's_principal_values": {"r²SCAN+rVV10": [17.3, 92.9, 97.7], "r²SCAN": [17.2, 129.7, 139.2], "PBEsol": [18.4, 97.9, 103.1], "LDA": [18.7, 65.7, 68.4], "HSE06": [17.5, 96.7, 98.9]}, "mean_optical_permittivity": {"r²SCAN+rVV10": 4.85, "r²SCAN": 4.82, "PBEsol": 5.28, "LDA": 5.32, "HSE06": 4.54}, "Hill_bulk_and_shear_moduli_GPa": {"r²SCAN+rVV10": [206, 75]}, "gap_eV": {"r²SCAN+rVV10": 4.98, "r²SCAN": 5.0, "PBEsol": 4.38, "LDA": 4.29, "HSE06": 6.14}, "lattice_constants_A": {"r²SCAN+rVV10": [5.184, 5.055, 5.055], "r²SCAN": [5.207, 5.067, 5.067], "PBEsol": [5.171, 5.051, 5.05], "LDA": [5.104, 5.011, 5.01], "HSE06": [5.19, 5.062, 5.062]}, "share_of_Hf_and_Zr_with_eight_bonds_of_those_that_vacancies_allow": {"r²SCAN+rVV10": 1.0, "r²SCAN": 1.0, "PBEsol": 1.0, "LDA": 1.0, "HSE06": 1.0}, "what_explains_them_in_r²SCAN+rVV10": {"volume_per_cation_site_A3": 33.12, "density_g_per_cm3": 9.461, "by_element": {"Zr": {"coordination": 6.8, "bond_A": 2.158, "bader_charge_e": 2.7, "mean_born_charge_e": 5.36, "shift_against_O_pm_per_MV_per_cm": 3.42}, "Hf": {"coordination": 6.6, "bond_A": 2.139, "bader_charge_e": 2.74, "mean_born_charge_e": 5.3, "shift_against_O_pm_per_MV_per_cm": 3.7}, "O": {"coordination": 3.3, "bond_A": 2.144, "bader_charge_e": -1.36, "mean_born_charge_e": -2.66}}, "anions'_mean_tetragonal_shift_along_a_b_c_A": [0.27, 0.01, 0.0], "effective_polar_frequency_per_cm": 161, "ions'_part_of_the_permittivity_33": {"linear": 92.2, "between fields of ±1 MV/cm": 90.2}}}, "monoclinic (P2₁/c)": {"mean_static_permittivity": {"r²SCAN+rVV10": 17.9, "r²SCAN": 18.2, "PBEsol": 18.8, "LDA": 18.0, "HSE06": 17.5}, "static_permittivity's_principal_values": {"r²SCAN+rVV10": [14.6, 18.6, 20.4], "r²SCAN": [15.0, 18.9, 20.8], "PBEsol": [15.4, 19.4, 21.6], "LDA": [14.6, 18.6, 20.7], "HSE06": [14.7, 18.0, 19.8]}, "mean_optical_permittivity": {"r²SCAN+rVV10": 4.66, "r²SCAN": 4.63, "PBEsol": 5.04, "LDA": 5.06, "HSE06": 4.33}, "Hill_bulk_and_shear_moduli_GPa": {"r²SCAN+rVV10": [186, 102]}, "gap_eV": {"r²SCAN+rVV10": 4.4, "r²SCAN": 4.39, "PBEsol": 3.81, "LDA": 3.8, "HSE06": 5.54}, "lattice_constants_A": {"r²SCAN+rVV10": [5.267, 5.099, 5.196], "r²SCAN": [5.303, 5.123, 5.193], "PBEsol": [5.28, 5.106, 5.183], "LDA": [5.221, 5.057, 5.152], "HSE06": [5.307, 5.133, 5.18]}, "what_explains_them_in_r²SCAN+rVV10": {"angles_deg": [90.0, 90.0, 99.2], "volume_per_cation_site_A3": 34.44, "density_g_per_cm3": 9.097, "by_element": {"Zr": {"coordination": 6.7, "bond_A": 2.139, "bader_charge_e": 2.68, "mean_born_charge_e": 5.21, "shift_against_O_pm_per_MV_per_cm": 0.51}, "Hf": {"coordination": 6.7, "bond_A": 2.127, "bader_charge_e": 2.72, "mean_born_charge_e": 5.17, "shift_against_O_pm_per_MV_per_cm": 0.5}, "O": {"coordination": 3.4, "bond_A": 2.131, "bader_charge_e": -1.36, "mean_born_charge_e": -2.59}}, "largest_shear_stress_that_the_held_shape_leaves_GPa": 0.2, "effective_polar_frequency_per_cm": 347, "ions'_part_of_the_permittivity_33": {"linear": 13.8, "between fields of ±1 MV/cm": 13.9}}}}, "changes": {"from": "HfO2 with Zr on 25% of the cation sites, stress-free", "the polar phase's mean static permittivity": {"r²SCAN+rVV10": 0.0, "r²SCAN": 0.0, "PBEsol": 0.0, "LDA": 0.0, "HSE06": 0.0, "methods_agree_on_the_sign": "too close to tell"}, "the polar phase's e33, in C/m²": {"r²SCAN+rVV10": 0.01, "r²SCAN": 0.0, "PBEsol": 0.01, "LDA": 0.01, "HSE06": 0.0, "methods_agree_on_the_sign": "too close to tell"}, "the polar phase's d33 with its plane clamped, in pm/V": {"r²SCAN+rVV10": 0.02, "r²SCAN": 0.01, "PBEsol": 0.01, "LDA": 0.02, "HSE06": 0.0, "methods_agree_on_the_sign": "too close to tell"}, "the tetragonal phase's mean static permittivity": {"r²SCAN+rVV10": 0.4, "r²SCAN": -0.6, "PBEsol": 0.2, "LDA": 0.4, "HSE06": -0.1, "methods_agree_on_the_sign": "too close to tell"}, "the monoclinic phase's mean static permittivity": {"r²SCAN+rVV10": 0.0, "r²SCAN": 0.0, "PBEsol": 0.0, "LDA": 0.0, "HSE06": 0.0, "methods_agree_on_the_sign": "too close to tell"}}, "r²SCAN+rVV10_structure_of_the_polar_phase": {"cell_A": [[10.481, 0.0, 0.0], [0.0, 10.058, 0.0], [0.0, 0.0, 10.107]], "fractional_positions": {"Zr": "0.9845 0.9916 0.0002; 0.9845 0.4916 0.0002; 0.7345 0.7584 0.0002; 0.7345 0.2584 0.0002; 0.4845 0.9916 0.0002; 0.4845 0.4916 0.0002; 0.2345 0.7584 0.0002; 0.2345 0.2584 0.0002", "Hf": "0.9834 0.9913 0.4999; 0.0158 0.7589 0.7492; 0.0162 0.7589 0.2509; 0.9834 0.4913 0.4999; 0.0158 0.2589 0.7492; 0.0162 0.2589 0.2509; 0.7659 0.9912 0.7492; 0.7663 0.9911 0.2509; 0.7334 0.7586 0.4999; 0.7659 0.4912 0.7492; 0.7663 0.4911 0.2509; 0.7334 0.2586 0.4999; 0.4834 0.9913 0.4999; 0.5158 0.7589 0.7492; 0.5162 0.7589 0.2509; 0.4834 0.4913 0.4999; 0.5158 0.2589 0.7492; 0.5162 0.2589 0.2509; 0.2659 0.9912 0.7492; 0.2663 0.9911 0.2509; 0.2334 0.7586 0.4999; 0.2659 0.4912 0.7492; 0.2663 0.4911 0.2509; 0.2334 0.2586 0.4999", "O": "0.8667 0.8554 0.8737; 0.8825 0.8550 0.6244; 0.8669 0.8548 0.3752; 0.8835 0.8550 0.1260; 0.9321 0.5905 0.8177; 0.8154 0.5890 0.5679; 0.9341 0.5890 0.3187; 0.8140 0.5880 0.0695; 0.8667 0.3554 0.8737; 0.8825 0.3550 0.6244; 0.8669 0.3548 0.3752; 0.8835 0.3550 0.1260; 0.9321 0.0905 0.8177; 0.8154 0.0890 0.5679; 0.9341 0.0890 0.3187; 0.8140 0.0880 0.0695; 0.6167 0.8946 0.8737; 0.6325 0.8950 0.6244; 0.6169 0.8952 0.3753; 0.6335 0.8950 0.1260; 0.6820 0.6595 0.8176; 0.5653 0.6610 0.5679; 0.6840 0.6609 0.3186; 0.5639 0.6621 0.0696; 0.6167 0.3946 0.8737; 0.6325 0.3950 0.6244; 0.6169 0.3952 0.3753; 0.6335 0.3950 0.1260; 0.6820 0.1595 0.8176; 0.5653 0.1610 0.5679; 0.6840 0.1609 0.3186; 0.5639 0.1621 0.0696; 0.3667 0.8554 0.8737; 0.3825 0.8550 0.6244; 0.3669 0.8548 0.3752; 0.3835 0.8550 0.1260; 0.4321 0.5905 0.8177; 0.3154 0.5890 0.5679; 0.4341 0.5890 0.3187; 0.3140 0.5880 0.0695; 0.3667 0.3554 0.8737; 0.3825 0.3550 0.6244; 0.3669 0.3548 0.3752; 0.3835 0.3550 0.1260; 0.4321 0.0905 0.8177; 0.3154 0.0890 0.5679; 0.4341 0.0890 0.3187; 0.3140 0.0880 0.0695; 0.1167 0.8946 0.8737; 0.1325 0.8950 0.6244; 0.1169 0.8952 0.3753; 0.1335 0.8950 0.1260; 0.1820 0.6595 0.8176; 0.0653 0.6610 0.5679; 0.1840 0.6609 0.3186; 0.0639 0.6621 0.0696; 0.1167 0.3946 0.8737; 0.1325 0.3950 0.6244; 0.1169 0.3952 0.3753; 0.1335 0.3950 0.1260; 0.1820 0.1595 0.8176; 0.0653 0.1610 0.5679; 0.1840 0.1609 0.3186; 0.0639 0.1621 0.0696"}}, "notes_on_the_results": {"doubts": ["The methods disagree widely on the tetragonal phase's mean static permittivity: from 51.0 to 95.4."]}, "run_times": ["one phase's search with PET-MAD, and its r²SCAN+rVV10 relaxations in our DFT code, 6 runs (96 atoms): 75 to 222 s each on 8 vCPUs (Intel Xeon).", "r²SCAN+rVV10 relaxations and responses to fields and strains, for 3 phases, in our DFT code (96 atoms): 4,310 s on 16 vCPUs (Intel Xeon).", "the phases relaxed again in r²SCAN, in our DFT code, with steps from PET-MAD (96 atoms): 451 s on 8 vCPUs (Intel Xeon).", "r²SCAN relaxations and responses to fields and strains, for 3 phases, in our DFT code (96 atoms): 5,945 s on 16 vCPUs (Intel Xeon).", "the phases relaxed again in PBEsol, in our DFT code, with steps from PET-MAD (96 atoms): 459 s on 8 vCPUs (Intel Xeon).", "PBEsol relaxations and responses to fields and strains, for 3 phases, in our DFT code (96 atoms): 3,193 s on 16 vCPUs (AMD EPYC).", "the phases relaxed again in LDA, in our DFT code, with steps from PET-MAD (96 atoms): 432 s on 8 vCPUs (Intel Xeon).", "LDA relaxations and responses to fields and strains, for 3 phases, in our DFT code (96 atoms): 1,225 s on 16 vCPUs (AMD EPYC).", "HSE06 relaxations and responses to fields and strains, for 3 phases, in our DFT code (96 atoms): 19,419 s on 16 vCPUs (AMD EPYC)."]}